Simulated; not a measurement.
{"fragment": "Zn(C2H5)2", "formula": "ZnC4H10", "covered_by": "Cl*, 7 in the cell, or 6.8 a nm²", "face": "Ir(111)", "about": "Part of a network of reactions for the thermal atomic layer deposition of Ir on itself. The slab was cut from the crystal at rev-vdW-DF2's lattice (a = 3.859 Å), and is 11.1 Å thick, with its lowest 67% of atoms held. In rev-vdW-DF2's tests of this slab with Cl, CO and an adatom, a finer k-mesh than the energies' moved an energy of adsorption by up to 0.02 eV (1.0%), a wider cell (where the site was the same) by 0.05 eV (2.3%), and more held layers by 0.06 eV (2.9%), where the percentages are of those energies' mean size.", "method": "Plane-wave PAW DFT in our DFT code. rev-vdW-DF2 made the structures and vibrations, from starts that learned potentials proposed, and r²SCAN+rVV10, optB88-vdW and RPBE are single points on those structures. optB88-vdW is close kin to rev-vdW-DF2, so their agreement shows little. RPBE has no dispersion, so it binds large fragments too weakly, to the slab and to each other. A star marks what is adsorbed. Energies are electronic, with no zero-point energy unless they say so. PET-MAD ran with D3 dispersion. The slab is Ir96, with its lowest 64 atoms held, in a cell of 1.03 nm² by 30 Å, with a dipole correction. Its k-mesh is 2×2 shifted for structures and 3×3 shifted for energies, which are extrapolated from a Gaussian smearing of 0.2 eV. Each energy had a search for lower electronic states. rev-vdW-DF2's also tested for a magnet, and the other methods have spin only where it found one. In a bond or a structure the slab's atoms are marked (s) and the layer's (l), and z is from the slab's highest atom under the layer alone. Atoms count as bonded within 1.22 times the sum of their covalent radii plus 0.1 Å, and hollows of different stacking aren't told apart. Wavenumbers are with the slab held still, so by the reduced mass the stretch of a bond to one of its atoms is too low, by up to about half where that atom is much the lighter. The layer is held still too, so the stretch of a heavy atom's bond to one of its light atoms can be several times too low. The layer's copies are spectators, and whatever the equation names is added to them. Every structure has that same count, which stay whole on the slab but are arranged anew, and its energy is taken against the layer alone, as its own search arranged it, which needn't be the lowest way. What is added can squeeze the spectators into the rest of a small cell, which can cost more than on a wide face at this coverage. Only a metal atom that is added, bare or in a complex, may bond to spectators, and not if one of its ligands is their like. Any other bond to one counts as another species, and so as another step. Whether such a layer would form, or last at a process's temperature, isn't tested here.", "the_layer_alone_in_rev-vdW-DF2": {"copies_by_their_bonds": {"Cl to 2 Ir": 4, "Cl to 3 Ir": 2, "Cl to 1 Ir": 1}}, "known_errors": ["Against 9 binding energies of H, O and small molecules on Ru, Rh and Ir, derived from measurements, the mean absolute error was 0.33 eV (29% of the mean size) in rev-vdW-DF2, 0.49 (43%) in r²SCAN+rVV10, 0.33 (29%) in optB88-vdW and 0.29 (25%) in RPBE. In rev-vdW-DF2, all of them were too strong. RPBE's error is mostly that of NH₃ and two alkanes, which it binds too weakly or not at all. In rev-vdW-DF2, 7 differences between them of over 0.2 eV (0.61 on average) were 25% off, and 100% had the right sign. So rev-vdW-DF2 missed our pass mark (0.2 eV and 25%, with differences under 50% off and 85% right in sign). Trends between faces are barely tested. No measured case had a halogen, a precursor or a large ligand, or was on Mo or a compound.", "In all 26 whole reactions that were checked against tabulated enthalpies (of metal halides, carbonyls and RuO₄), all four methods put the way from the gaseous precursor to the film too far uphill, by a mean 1.6 to 1.9 eV a molecule (47% to 57% of the mean size). Their spread doesn't show this error, and how it's shared among the steps is unknown.", "That check is of clean faces. Among spectators only two values were checked, water's binding among O on Ru and CO's barrier to burning among O on Rh (with 0.44 of a layer, against the measured 0.5), and the mean absolute error was 0.18 eV (20% of the mean size) in rev-vdW-DF2, 0.33 (37%) in r²SCAN+rVV10, 0.18 (21%) in optB88-vdW and 0.27 (30%) in RPBE. These are too few for a pass.", "A lower arrangement may exist. A fragment that is no step's reactant has seldom had such a start.", "Of 161 random states and tops on covered faces, a search twice as long from another seed found one lower by over 0.1 eV for 29 (18%), by 1.12 eV at most, and only a higher one for 25. It found one for 1 of the 2 that had none.", "In 14 random cases with no spin in the narrower cells, VASP's r²SCAN+rVV10 gave the saddles' heights over their two ends within 0.008 eV of this program's on average (1.0% of their mean size), and 0.04 eV at worst."], "search": "The learned potential PET-MAD relaxed 56 starts, and then 32 changes to the lowest. The starts brought the free molecule down onto the layer or into a hole in it, or took its poses from the clean face, so a lower form may lie behind a barrier. Some were set aside, as a spectator rose out of contact with the slab (8 starts); it broke up (1 start). Another learned potential relaxed the lowest again. DFT relaxed 5 of the proposed structures.", "reaction": "Zn(C2H5)2(g) → Zn(C2H5)2*", "its_energy_eV": {"covered": {"rev-vdW-DF2": -1.21, "r²SCAN+rVV10": -1.51, "optB88-vdW": -1.39, "RPBE": 0.42, "range": "1.93 eV, 170% of their mean size (0.30 eV without RPBE)", "signs": "differ, but only by RPBE's"}, "clean": {"rev-vdW-DF2": -1.87, "r²SCAN+rVV10": -2.52, "optB88-vdW": -1.81, "RPBE": -0.04}}, "rise_from_the_clean_face_eV": {"rev-vdW-DF2": 0.66, "r²SCAN+rVV10": 1.01, "optB88-vdW": 0.42, "RPBE": 0.46, "range": "0.59 eV, 93% of their mean size (0.59 eV without RPBE)", "signs": "agree"}, "entrance": "PET-MAD pressed the molecule through the layer onto the slab and lifted it off in several ways, and DFT relaxed only the highest point of the lowest one or two, with the height of its centre held and springs that keep its bonds from stretching far, which can raise it. A point whose layer then moved by over 0.8 Å is passed over, so the easiest way in may be lower. It lay 3.3 Å from the slab, and at -0.39 eV against the free molecule in rev-vdW-DF2. So no clear barrier over the gas was seen, but the potential may hide one further in. The layer moved by up to 0.5 Å in that relaxation, so a point further in may lie higher.", "in_rev-vdW-DF2": {"bonded": "Zn to 2 Ir; Zn to a spectator's Cl", "bonded_on_the_clean_face": "Zn to 3 Ir; C to 1 Ir (×2)", "bonds_to_the_slab_Å": {"Zn1–Ir(s)": [2.57, 2.6]}, "own_bonds_Å": {"Zn1–C2": 2.06, "C2–C5": 1.51, "Zn1–C9": 2.08, "C9–C12": 1.51}, "bader_charge_e": 0.49, "bader_charges_e": {"Zn1": 0.68, "C2": -0.2, "C5": 0.03, "C9": -0.2, "C12": 0.03}, "work_function_eV": {"the_layer_alone": 5.58, "with_it": 5.18}, "wavenumbers_cm-1": "53 63 79 86 94 104 115 135 141 206 222 225 237 391 416 597 609 850 858 889 897 975 990 1049 1063 1188 1192 1345 1347 1392 1398 1418 1425 1430 1439 2894 2895 2968 2969 2978 2978 3010 3015 3058 3066", "to_the_nearest_spectators_Å": ["Zn1–Cl(l) 2.69", "H7–Cl(l) 2.86", "H11–Cl(l) 2.94"], "structure_Å": "Zn1 0.00 0.00 2.14; C2 0.55 -1.51 3.42; H3 1.33 -0.95 3.96; H4 1.01 -2.32 2.85; C5 -0.61 -1.97 4.28; H6 -0.25 -2.71 5.02; H7 -1.39 -2.47 3.70; H8 -1.07 -1.14 4.85; C9 -1.27 1.26 3.20; H10 -2.05 0.51 3.42; H11 -1.67 2.05 2.57; C12 -0.53 1.78 4.41; H13 -0.07 0.98 5.01; H14 0.26 2.49 4.13; H15 -1.24 2.32 5.06; Ir(s) -0.63 1.18 -0.06; Ir(s) 0.74 -1.19 -0.05; Cl(l) 2.24 1.49 2.34; Cl(l) -1.29 -4.75 1.98; Cl(l) -3.05 4.58 1.95"}, "doubts": ["Some of these results are doubtful; see the notes after them."], "notes_on_the_results": {"doubts": ["In rev-vdW-DF2 3 of 5 starts of Zn(C2H5)2* didn't stay as they were. The lowest of those became Zn(C2H5)* + C2H5*, 0.66 eV below the given state, which may be short-lived.", "On PET-MAD 8 of 56 starts of Zn(C2H5)2* broke up, so it may split where it reaches the slab, as most of those starts put it in a ready hole in the layer. Its state is only the lowest that stayed whole.", "In rev-vdW-DF2 1 of 4 starts of Zn(C2H5)2* on the clean face didn't stay as they were. The lowest of those became Zn(C2H5)* + C2H5*, 0.65 eV below the given state, which may be short-lived.", "On PET-MAD 100 of 112 starts of Zn(C2H5)2* on the clean face broke up, so it may split as it lands. Its state is only the lowest that stayed whole."]}, "run_times": ["a search for a fragment's layers with the learned potential PET-MAD (112 atoms): 2,053 s on 16 vCPUs (AMD EPYC).", "anneals by molecular dynamics, and relaxations with a learned potential, and not DFT (103 atoms): 109 s on one shared H100.", "relaxations with a learned potential, and not DFT, 2 runs (103 to 118 atoms): 1 to 2 s each on one shared H100.", "rev-vdW-DF2 relaxation of a slab in our DFT code, 9 runs (103 to 118 atoms): 81 to 1,020 s each on 16 vCPUs (AMD EPYC, Intel Xeon).", "rev-vdW-DF2 single point on a slab in our DFT code, with a search for lower electronic states, 5 runs (103 to 118 atoms): 47 to 5,453 s each on 16 vCPUs (AMD EPYC, Intel Xeon).", "a search for a fragment's poses with the learned potential PET-MAD (111 atoms): 2,425 s on 16 vCPUs (Intel Xeon).", "a search for a fragment's poses among spectators with the learned potential PET-MAD (118 atoms): 1,415 s on 16 vCPUs (AMD EPYC).", "r²SCAN+rVV10 single point on a slab in our DFT code, with a search for lower electronic states, 3 runs (103 to 118 atoms): 290 to 940 s each on 16 vCPUs (AMD EPYC, Intel Xeon).", "optB88-vdW single point on a slab in our DFT code, with a search for lower electronic states, 3 runs (103 to 118 atoms): 98 to 135 s each on 16 vCPUs (AMD EPYC).", "RPBE single point on a slab in our DFT code, with a search for lower electronic states, 3 runs (103 to 118 atoms): 77 to 112 s each on 16 vCPUs (AMD EPYC, Intel Xeon).", "rev-vdW-DF2 force constants of an adsorbate by finite differences in our DFT code, 3 runs (118 atoms): 767 to 792 s each on 16 vCPUs (AMD EPYC).", "rev-vdW-DF2 relaxation with a molecule's height held in our DFT code, with the learned potential PET-MAD choosing the steps (118 atoms): 295 s on 16 vCPUs (Intel Xeon)."]}